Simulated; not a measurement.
{"formula": "SnWO4", "space_group": "P2/c", "property": "relaxed structure and formation energy", "method": {"name": "r²SCAN", "program": "our DFT code", "known_error": "On layered and molecular crystals in our tests, it missed measured formation enthalpies by 0.09 eV per atom on average, and without dispersion forces made volumes 4% too large. Its competing phases and elements may have used any of our builds. Put on one zero, their energies agreed within 0.13 meV per atom in nine of ten, but about one magnetic run in fifty ended in another state."}, "notes": ["The values with spin–orbit coupling rest on a further run, with no atom moved. All the others leave it out. In our tests on six compounds, our DFT code and VASP differed by 0.01 eV per atom on average in the coupling's effect on the formation energy.", "The hull is built from a list of measured and predicted phases of these elements, in the same method. Most of those were relaxed by a learned potential and then loosely by DFT, which in a few left the potential's cell as it was.", "In our tests the cohesive energies of 22 transition metals missed by 0.4 eV per atom on average, and a compound carries its elements' errors in proportion.", "A label such as O1 counts that element's sites, in the structure's order.", "The formation energy is relative to grey Sn, bcc W and O₂ molecules.", "The gap in r²SCAN is typically 20 to 30% too narrow, by our tests."], "caution": "Some of these results are doubtful; see the notes after them.", "values": {"formation_energy_eV_per_atom": -1.978, "energy_above_hull_meV_per_atom": 47, "cohesive_energy_eV_per_atom": 5.74, "band_gap_eV": 2.4, "gap_is_direct": false, "least_direct_gap_eV": 2.46, "density_g_per_cm3": 6.49, "volume_Å3_per_atom": 15.63, "magnetic_order": "none", "formation_energy_with_spin_orbit_eV_per_atom": -1.963, "band_gap_with_spin_orbit_eV": 2.32, "least_direct_gap_with_spin_orbit_eV": 2.4, "dimensions_of_bonding": 2, "is_polar": false, "nearest_neighbours_Å": {"W–O": 1.75, "Sn–O": 2.19}, "neighbours": {"Sn": "4 O (2 at 2.19 and 2 at 2.42 Å) [SnO₄, with angles of 86, 94, 96 and 178°]", "W": "6 O (2 at 1.75, 2 at 1.93 and 2 at 2.20 Å) [WO₆ octahedron, uneven bonds, angles 75 to 102°]", "O1": "1 W at 1.75 Å and 1 Sn at 2.42 Å (W–O–Sn 134°)", "O2": "2 W at 1.93 and 2.20 Å and 1 Sn at 2.19 Å"}, "shortest_distances_of_other_pairs_Å": {"W–W": 3.28, "Sn–W": 3.53}, "lowest_mixture_of_other_formulas": [{"formula": "W17O47", "space_group": "P2/m", "share_of_atoms": 0.627, "formation_energy_eV_per_atom": -2.307, "structure_is_from": "the Materials Project"}, {"formula": "SnO2", "space_group": "P4_2/mnm", "share_of_atoms": 0.309, "formation_energy_eV_per_atom": -1.869, "structure_is_from": "the Materials Project"}, {"formula": "Sn", "share_of_atoms": 0.064}], "energy_above_that_mixture_meV_per_atom": 47}, "measured": ["Measured on SnWO4 (β, cubic, P213): band gap 2.6 eV.", "Measured on SnWO4 (β (cubic), P213): band gap 2.7 eV (direct, approximate).", "Measured on SnWO4 (β, P213): band gap 2.7 eV (approximate).", "Measured on SnWO4 (phase not stated): formation enthalpy -1163 kJ/mol (298 K).", "Measured on SnWO4 (β, P213): optical gap 2.91 eV (powder, microcubes).", "Measured on SnWO4 (Pnna): volume 13.65 Å³/atom (diffraction)."], "structure": {"cell": {"a": 4.994, "b": 7.529, "c": 5.012, "beta": 84.58}, "sites": [["Sn", "2e", 0, 0.2174, 0.25], ["W", "2f", 0.5, 0.6405, 0.25], ["O", "4g", 0.2674, 0.2129, 0.6279], ["O", "4g", 0.2877, 0.4169, 0.0812]], "relaxed_in": "r²SCAN", "before_relaxation": {"source": "a calculated one from the Open Quantum Materials Database", "space_group": "P2/c", "cell": {"a": 5.275, "b": 5.885, "c": 5.229, "beta": 92.82}, "sites": [["Sn", "2e", 0, 0.2091, 0.25], ["W", "2f", 0.5, 0.6744, 0.25], ["O", "4g", 0.267, 0.1265, 0.6189], ["O", "4g", 0.2975, 0.4136, 0.0328]]}}, "notes_on_the_results": {"notes": ["DFT reaches this structure both by itself and after a learned potential has taken the relaxation's first steps. No distortion of lower symmetry was looked for, except any that an order of spins or orbitals brings, so the crystal may be unstable against one.", "The crystal's relaxation moved far from the starting structure.", "Through its 4 O, Sn shares corners with 6 W. Through its 6 O, W shares edges with 2 W, and corners with 6 Sn.", "The strongest bonds, judged by their lengths, form layers, and the shortest contact between those is Sn–O at 3.54 Å.", "Another structure of this formula, a measured one (COD 9007595) in space group Pnna, lies 45 meV per atom below the crystal. That structure has a formation energy of −2.023 eV per atom and 13.8 Å³ per atom, and is listed with 24 atoms in its primitive cell. On its own mesh of k-points, that structure's gap is 1.6 eV in r²SCAN.", "No moments survive from a start with parallel spins.", "The band gap is indirect, from the zone-boundary point k = (0.5, 0.5, 0) to a point near k = (0.49, 0.5, 0.24). The least direct gap lies at a point near k = (0.44, 0.5, 0.14). Here k is in the reciprocal axes of the conventional cell."]}, "run_times": {"relaxation_and_ground_state": ["The learned potential PET-MAD, first guess at the structure, which DFT may not use (12 atoms): 16 s on 4 vCPUs (Intel Xeon).", "Our DFT code, r²SCAN single point, 3 runs (12 atoms): from 7 s (36 k-points) to 15 s (63 k-points, spin-polarised) on 4 vCPUs (AMD EPYC), summing to 34 s.", "Our DFT code, r²SCAN relaxation, 3 runs (12 atoms): from 7 s (63 k-points, 4 steps) to 9 s (224 k-points, 2 steps) on 16 vCPUs (AMD EPYC), summing to 24 s.", "Our DFT code, r²SCAN relaxation (12 atoms, 60 k-points, 11 steps): 29 s on 4 vCPUs (AMD EPYC).", "Our DFT code, r²SCAN single point with band energies (12 atoms, 63 k-points, bands at 129 k-points): 8 s on 16 vCPUs (AMD EPYC).", "Our DFT code, r²SCAN single point with band energies, 2 runs (12 atoms, 63 k-points): 8 s (bands at 11 k-points) and 9 s (bands at 29 k-points) on 4 vCPUs (AMD EPYC).", "Our DFT code, r²SCAN+SOC single point with band energies (12 atoms, 36 k-points, bands at 14 k-points): 11 s on 16 vCPUs (AMD EPYC).", "Together these used 18 vCPU-minutes."]}}